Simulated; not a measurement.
{"formula": "Na2VCl5", "space_group": "C2/m", "property": "band gap", "method": {"name": "HSE06, without phonons or spin–orbit coupling", "program": "dft", "known_error": "In our tests on 44 magnetic insulators of 3d metals, HSE06 missed the measured gap, mostly an edge of absorption, by 0.7 eV on average, and was usually too wide."}, "notes": ["Whether the gap is direct is judged in the zone of the magnetic cell, which is twice as large as the crystal's primitive cell and folds its bands.", "Excitations within a partly filled d shell can absorb light far below this gap.", "The remaining notes are on the crystal's structure and ground state.", "r²SCAN+U+rVV10 can choose the wrong magnetic order, or give one to a crystal that really has none."], "structure": {"cell": {"a": 11.976, "b": 5.156, "c": 8.062, "beta": 127.39}, "sites": [["Na", "4i", 0.2029, 0, 0.7562], ["V", "2a", 0, 0, 0], ["Cl", "2b", 0, 0.5, 0], ["Cl", "4i", 0.0587, 0, 0.3348], ["Cl", "4i", 0.2415, 0, 0.1501]], "relaxed_in": "r²SCAN+U+rVV10 (U = 1 eV on V)", "starting_structure": "a calculated one from the Alexandria database"}, "values": {"band_gap_eV": 2.98, "gap_type": "indirect, but nearly direct", "least_direct_gap_eV": 3.01, "sizes_of_the_largest_moments_within_atomic_spheres_μB": {"V": 1.75}}, "ground_state": {"method": "r²SCAN+U+rVV10", "program": "dft", "energy_above_hull_meV_per_atom": 62, "band_gap_eV": 1.61, "magnetic_order": "antiferromagnetic"}, "run_times": {"this_property": ["HSE06 single point with band energies (16 atoms, 24 k-points, bands at 5 k-points, spin-polarised): 33 s on 16 vCPUs (AMD EPYC)."]}}